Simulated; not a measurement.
{"formula": "Pb5Zr3Ti2O15", "space_group": "Cm", "property": "Pockels effect", "method": {"name": "r²SCAN perturbation theory for χ⁽²⁾, the Raman tensors, the Born charges and the vibrations at Γ, in a clamped cell at 0 K and at low optical frequency", "program": "The DFT code, with our own scripts for combining those by Veithen, Gonze and Ghosez's formula", "known_error": "In our tests on ten bulk crystals with gaps over 1.5 eV in r²SCAN, a main entry was typically 16% from the measured one and 0.6 to 1.3 times it, but three or four times off against films of AlN and GaN, and other entries were rougher."}, "notes": ["r is in Voigt's notation, with x along a, y along b and z normal to both. Symmetry gives the entries that aren't listed, and all change sign in the inverted crystal.", "Each largest value is over all polarisations of the light and directions of the field. The field's sense, which isn't given, is the one that makes r positive, and its parts' signs follow that.", "A field E changes the refractive index n by −n³rE/2.", "The electrons' and the ions' parts are given for the six largest entries only.", "Where a cation has a lone pair, as Pb, Bi and Sn can, r²SCAN can greatly overstate the polar distortion, as it did in PbTiO₃ and Sn₂P₂S₆.", "The values leave out spin–orbit coupling.", "The remaining notes are on the crystal's structure and ground state.", "In a wide-gap oxide of Ti, V, Nb, Ta, Mo or W, the gap in r²SCAN is typically 0 to 15% below the measured edge of absorption, by our tests.", "With spin–orbit coupling a gap in r²SCAN is usually too narrow, so it needn't be nearer the real one than the gap without."], "caution": "The crystal's structure or ground state is in some doubt; see the notes after the results.", "values": {"largest_r_pm_per_V": 18.6, "largest_n3r_pm_per_V": 261, "largest_n3r_over_the_permittivity_along_the_field_pm_per_V": 6.44, "of_the_largest_r": {"light_polarised": "at θ = 54° from z and φ = 127° from x", "field": "at θ = 66° from z and φ = 120° from x", "electrons_part_pm_per_V": 0.81, "ions_part_pm_per_V": 17.8, "clamped_permittivity_along_the_field": 121.0, "vibrations_that_give_most": [{"frequency_cm-1": 72, "part_pm_per_V": 6.61, "kinetic_energy": "49% on O, 36% on Pb and 11% on Zr"}, {"frequency_cm-1": 20, "part_pm_per_V": 2.84, "kinetic_energy": "89% on Pb"}]}, "of_the_largest_n3r_over_the_permittivity": {"light_polarised": "at θ = 21° from z and φ = 180° from x", "field": "along c", "refractive_index": 2.359, "r_pm_per_V": 13.7, "electrons_part_pm_per_V": 1.59, "ions_part_pm_per_V": 12.1, "clamped_permittivity_along_the_field": 27.9, "vibrations_that_give_most": [{"frequency_cm-1": 263, "part_pm_per_V": 4.4, "kinetic_energy": "64% on O, 24% on Zr and 10% on Ti"}, {"frequency_cm-1": 142, "part_pm_per_V": 2.1, "kinetic_energy": "38% on Pb, 31% on Zr and 22% on O"}]}, "r_pm_per_V": {"r33": 13.3, "r62": -10.7, "r51": 10.7, "r42": 10.6, "r21": -7.32, "r13": 6.23, "r23": 3.15, "r11": 2.4, "r31": 0.56, "r53": -0.13}, "electrons_parts_pm_per_V": {"r33": 1.42, "r62": -0.54, "r51": 0.52, "r42": 0.01, "r21": -0.53, "r13": 0.49}, "ions_parts_pm_per_V": {"r33": 11.9, "r62": -10.2, "r51": 10.2, "r42": 10.6, "r21": -6.79, "r13": 5.73}, "refractive_indices_for_light_polarised": {"at θ = 11° from z and φ = 180° from x": 2.356, "at θ = 79° from z and φ = 0° from x": 2.446, "along b": 2.46}}, "measured": ["Measured on PbZr0.6Ti0.4O3 (alloy, R3m): refractive index 2.45 (film, at 800 nm, ellipsometry)."], "structure": {"cell": {"a": 17.286, "b": 5.779, "c": 7.194, "beta": 105.52}, "sites": [["Pb", "2a", 0, 0, 0], ["Pb", "2a", 0.1833, 0, 0.8013], ["Pb", "2a", 0.3999, 0, 0.6043], ["Pb", "2a", 0.5895, 0, 0.4035], ["Pb", "2a", 0.7812, 0, 0.1879], ["Zr", "2a", 0.3885, 0, 0.0543], ["Zr", "2a", 0.7892, 0, 0.6551], ["Zr", "2a", 0.9903, 0, 0.454], ["Ti", "2a", 0.1926, 0, 0.2646], ["Ti", "2a", 0.5919, 0, 0.8634], ["O", "2a", 0.0918, 0, 0.3165], ["O", "2a", 0.2809, 0, 0.1229], ["O", "2a", 0.4908, 0, 0.9157], ["O", "2a", 0.6837, 0, 0.729], ["O", "2a", 0.8813, 0, 0.5072], ["O", "4b", 0.0426, 0.2635, 0.6335], ["O", "4b", 0.1386, 0.2482, 0.021], ["O", "4b", 0.236, 0.2525, 0.4132], ["O", "4b", 0.3436, 0.2383, 0.8215], ["O", "4b", 0.4469, 0.2581, 0.2245]], "relaxed_in": "r²SCAN", "starting_structure": "a calculated one from the Materials Project"}, "ground_state": {"method": "r²SCAN", "program": "dft", "energy_above_hull_meV_per_atom": 33, "magnetic_order": "none"}, "notes_on_the_results": {"notes": ["The electrons' response keeps r²SCAN's own gap, which is about 3.4 eV on its k-mesh, though a mesh can miss the band edges. The cell is clamped, as above its acoustic resonances, so the part that a piezoelectric strain adds is left out.", "An assumed error of 0.06 eV/Å² in the force constants could change the largest r by about 2.12 pm/V.", "The product n³r is largest for about the same light and field as r.", "The remaining notes are on the crystal's structure and ground state.", "In a separate calculation of its elastic constants at 0 K, a strain lowered the structure's energy, so it came out mechanically unstable. These values are for it undistorted."]}, "run_times": {"this_property": ["r²SCAN DFPT Raman tensors and χ⁽²⁾ with their ground state (25 atoms, 9 k-points, 48-point k-mesh for the density and further k-points of its own for the field's response): 4.7 min on 16 vCPUs (Intel Xeon).", "r²SCAN DFPT Γ-point phonons, permittivity and Born charges with their ground state (25 atoms, 36 k-points, further k-points of its own for the field's response): 8.9 min on 4 vCPUs (AMD EPYC).", "r²SCAN DFPT Γ-point phonons with their ground state (25 atoms, 120 k-points): 10 s on one H100 GPU.", "Together these used 1.8 vCPU-hours and 10 s of an H100."]}}